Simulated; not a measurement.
{"material": "A free film of tetragonal (P4₂/nmc) HfO2 with (112) faces, 8 layers of cations thick, at its crystal's own lattice, with 1 × (O replaced by NH) on each face of the cell", "series": ["A free film of tetragonal (P4₂/nmc) HfO2 with (112) faces, 8 layers of cations thick, at its crystal's own lattice, with both faces ended alike. What changes is the ending.", "A free film of HfO2 with faces that come from the fluorite cube's {110}, 8 layers of cations thick, at its crystal's own lattice, with 1 × (O replaced by NH) on each face of the cell. What changes is the phase and its face.", "A free film of a compound in the phase tetragonal (P4₂/nmc) with (112) faces, 8 layers of cations thick, at its crystal's own lattice, with 1 × (O replaced by NH) on each face of the cell. What changes is the compound.", "A free film of tetragonal (P4₂/nmc) HfO2 with (112) faces, 8 layers of cations thick, at its crystal's own lattice, with n × (O replaced by NH) on each face of the cell. What changes is the number n."], "method": "Plane-wave PAW DFT in VASP 6.6.1, with static nuclei and a 600 eV cutoff, on a neutral periodic film of Hf16O30N2H2 with 14 Å of vacuum and a dipole correction. It was cut from the crystal's r²SCAN+rVV10 structure (indexed on a cell of 3.565, 3.565 and 5.157 Å at 90.0°, 90.0° and 90.0°), with a face of 5.042 × 7.212 Å at 90.0°. Energies are on a 2×1 k-mesh that is shifted off Γ. Levels are on a 2×2 one with Γ, which can miss a band's edge, and so are HSE06's energies, as differences from r²SCAN+rVV10's. One-shot HSE06 is HSE06's energy and levels on r²SCAN+rVV10's orbitals, without self-consistency. There is no vibrational energy, substrate or electrode. The learned potential PET-MAD, with an electrostatic term of ours, relaxed 555 arrangements of a face on 1 cut of the crystal, with the inside held, and then 48 whole films. It also relaxed 9 starts made from the forms that like films take at another thickness or strain, in a smaller cell or in a like compound. This film comes from such a start. With steps from PET-MAD, r²SCAN+rVV10 relaxed 9 structures, and this is the lowest that keeps the phase. The others ended -0.15, +0.21, -0.39, -0.39, -0.48, -0.54, -0.62 and -0.62 eV from it. No larger cell was searched, and no other phase unless this film or a like one fell into it. Every atom was free, with no symmetry. The other functionals' values are single points on that structure and on its crystal's. By our own marks, a film keeps its phase if at most a twentieth of its middle layers' bonds break, as few are new, and as vectors they lie within 0.3 Å of the crystal's on average, and keep 40% of the differences between their lengths. A bond that moves by over 1.2 Å counts as broken.", "known_errors": ["We have no measured energy for this sort of ending.", "The crystals' ionisation energies in HSE06, one-shot or self-consistent, against 9 from photoemission on oxides and GaN: 7% off on average (our mark is 10%), and 3 are too large in size; the changes between them are 71% off (mark 50%), and 24 of 27 go the right way. This missed our marks.", "A search with twice the effort, from another seed, found a lower form, by over 0.02 J/m², in 3 of 34 films with an ending or moved ions that keep their phase. The largest gain was 0.09 J/m², or 8% of their mean surface energy.", "The records give the forms so found, but a film with no such start may have missed as much.", "With hydrogen on the faces, the levels depend on which of several nearly tied arrangements is lowest. In 33 of our first 94 watered films with several forms, those within 0.1 eV of each other differed by over 0.5 eV in the vacuum's step, and by up to 1.9 eV, or 30% of an ionisation energy.", "In PBEsol, Quantum ESPRESSO's energies for each area differ from VASP's by 1.1% on average, in 82 of our bare films.", "On average over the 348 of our bare HfO2 films that had both, one-shot HSE06 differs from self-consistent HSE06 by 0.3% in the energy for each area, +0.05 eV (+0.6%) in the ionisation energy and +0.13 eV (+2.5%) in the gap.", "Another code, our DFT code, with its own PAW files, puts the polar, antipolar and tetragonal crystals' r²SCAN+rVV10 energies over the monoclinic's within 2.1 meV per cation of VASP's, and within 3.5%."], "doubts": ["Some of these results are doubtful; see the notes after them."], "thickness_at_the_crystal's_density_nm": 1.44, "r²SCAN+rVV10_phase": "Of the 96 bonds that its middle has as cut, it has broken 2, and it has made 0 new. As vectors they lie 0.22 Å from the crystal's, and have 91% of the differences between their lengths. The coordination there is 6.7. So it keeps its phase. It is only metastable, as another film that was found lies 0.62 eV a cell (39 meV per cation) lower in r²SCAN+rVV10, at the same lattice. Of the 96 bonds that that one's middle has as cut, it has broken 12, and it has made 0 new. As vectors they lie 0.56 Å from the crystal's, and have 114% of the differences between their lengths. The coordination there is 6.8. So it has left its phase, as it was cut. Of the compound's crystals that we calculated, each turned and strained to fit, the nearest to its middle is polar orthorhombic (Pca2₁), with the atoms a root-mean-square 0.07 Å off, and the next is rhombohedral (R3), at 0.29 Å.", "energies": {"about": "The film's energy over that of its crystal and the gases, for the area of its two faces, so it's their mean. The cell takes up 2 NH3 and gives off 2 H2O, as free molecules at 0 K.", "surface_energy_J_per_m2": {"r²SCAN+rVV10": 2.413, "r²SCAN": 2.163, "PBEsol": 1.964, "LDA": 2.223, "one-shot HSE06": 1.961, "HSE06": 1.955, "spread_as_percent_of_the_main_value": 19}, "the_compound's_usual_phase": "monoclinic (P2₁/c)", "the_film's_energy_over_that_phase's_crystal_and_the_gases_meV_per_cation": {"r²SCAN+rVV10": 812.4, "r²SCAN": 761.3, "PBEsol": 692.1, "LDA": 745.2, "one-shot HSE06": 711.7, "HSE06": 709.3}, "its_own_crystal's_part_of_that_meV_per_cation": {"r²SCAN+rVV10": 127.8, "r²SCAN": 147.5, "PBEsol": 134.8, "LDA": 114.6, "one-shot HSE06": 155.5, "HSE06": 154.7}, "coverage": "2.75 × (O replaced by NH) per nm²", "energy_of_the_change_from_the_bare_film_eV": {"for": "each (O replaced by NH)", "r²SCAN+rVV10": 0.739, "r²SCAN": 0.747, "PBEsol": 0.591, "LDA": 0.704, "one-shot HSE06": 0.607, "HSE06": 0.607, "methods_agree_on_the_sign": "yes"}}, "r²SCAN+rVV10_stress": {"about": "The film's stress beyond its crystal's, as the mean of its two faces. It's positive where a face would shrink, and x is along the cell's first axis.", "surface_stress_N_per_m": {"xx": -3.32, "yy": 8.85, "xy": -0.6}}, "levels_eV": {"the_top's_vacuum_over_the_bottom's": {"r²SCAN+rVV10": 0.0, "r²SCAN": 0.0, "PBEsol": 0.0, "LDA": 0.0, "HSE06": 0.0}, "about_the_edges": "Against the vacuum beside each face. The film's own edges are its last filled and first empty levels, wherever in the film they lie. The crystal's edges are those of the bulk, placed by the mean potential at the middle layers' cations, so they leave out surface states and confinement.", "the_film's_own_edges": {"r²SCAN+rVV10": {"top": {"ionisation_energy": 5.87, "electron_affinity": 1.51}, "bottom": {"ionisation_energy": 5.87, "electron_affinity": 1.52}, "gap": 4.35}, "one-shot HSE06": {"top": {"ionisation_energy": 6.58, "electron_affinity": 1.18}, "bottom": {"ionisation_energy": 6.58, "electron_affinity": 1.18}, "gap": 5.4}, "HSE06": {"top": {"ionisation_energy": 6.49, "electron_affinity": 1.25}, "bottom": {"ionisation_energy": 6.5, "electron_affinity": 1.25}, "gap": 5.25}}, "the_crystal's_edges": {"r²SCAN+rVV10": {"top": {"ionisation_energy": 6.52, "electron_affinity": 1.35}, "bottom": {"ionisation_energy": 6.52, "electron_affinity": 1.35}, "gap": 5.17}, "one-shot HSE06": {"top": {"ionisation_energy": 7.23, "electron_affinity": 0.88}, "bottom": {"ionisation_energy": 7.24, "electron_affinity": 0.89}, "gap": 6.35}, "HSE06": {"top": {"ionisation_energy": 7.16, "electron_affinity": 0.91}, "bottom": {"ionisation_energy": 7.16, "electron_affinity": 0.92}, "gap": 6.25}}, "change_in_the_crystal's_ionisation_energy_from_the_bare_film_as_the_faces'_mean": {"r²SCAN+rVV10": 0.26, "one-shot HSE06": 0.26, "HSE06": 0.25, "methods_agree_on_the_sign": "yes"}}, "r²SCAN+rVV10_structure": {"about": "Coordinations are Hoppe's effective ones, with their weighted bond lengths. An anion's charge is Bader's, with its hydrogens'. A face's anions are those down to 1.2 Å under its outer layer of cations.", "space_group_within_0.05_A": "P-1", "its_cut_leaves_two_like_faces": true, "the_crystal": {"coordination": 6.8, "bond_A": 2.143, "bader_charge_e": 2.67, "anions": ["8 O on 4 cations at 2.21 Å, -1.34 e"]}, "layers_of_cations_from_the_top": {"coordination": [5.4, 6.3, 7.0, 6.4, 6.4, 7.0, 6.3, 5.4], "bond_A": [2.109, 2.122, 2.165, 2.126, 2.126, 2.165, 2.122, 2.109], "bader_charge_e": [2.57, 2.6, 2.66, 2.67, 2.67, 2.66, 2.6, 2.57]}, "spacings_between_them_A": [1.523, 1.888, 1.81, 1.803, 1.81, 1.888, 1.523], "their_changes_from_the_crystal's_percent": [-15.5, 4.8, 0.4, 0.0, 0.4, 4.8, -15.5], "each_face's_anions_and_any_foreign_ones_inside": {"top": ["3 O on 3 cations at 2.14 Å, -1.33 e", "1 OH on 2 cations at 2.31 Å, -0.73 e"], "bottom": ["3 O on 3 cations at 2.14 Å, -1.33 e", "1 OH on 2 cations at 2.31 Å, -0.73 e"], "inside": ["2 N on 4 cations at 2.12 Å, -1.64 e"]}, "cell_A": [[5.042, 0.0, 0.0], [0.0, 7.212, 0.0], [0.0, 0.0, 28.3]], "fractional_positions": {"H": "0.3297 0.6003 0.7533; 0.1702 0.2797 0.2467", "O": "0.1378 0.6006 0.7503; 0.7107 0.0821 0.7324; 0.1821 0.0723 0.7215; 0.6935 0.5808 0.7195; 0.2299 0.3669 0.6700; 0.2054 0.7855 0.6620; 0.7068 0.8573 0.6587; 0.2782 0.0926 0.6055; 0.7872 0.5924 0.6018; 0.2790 0.5465 0.5904; 0.8045 0.0595 0.5827; 0.2762 0.8405 0.5389; 0.7582 0.3489 0.5380; 0.7712 0.7884 0.5267; 0.2559 0.2923 0.5265; 0.2437 0.5877 0.4734; 0.7283 0.0915 0.4733; 0.7414 0.5310 0.4620; 0.2234 0.0395 0.4610; 0.6952 0.8204 0.4173; 0.2208 0.3335 0.4096; 0.7127 0.2875 0.3982; 0.2216 0.7874 0.3945; 0.7931 0.0227 0.3413; 0.2945 0.0945 0.3380; 0.2700 0.5131 0.3300; 0.8064 0.2992 0.2805; 0.3178 0.8077 0.2785; 0.7892 0.7979 0.2676; 0.3620 0.2793 0.2497", "Hf": "0.9327 0.3258 0.7165; 0.9448 0.8360 0.7162; 0.4627 0.0881 0.6710; 0.5137 0.5726 0.6541; 0.0002 0.3207 0.5975; 0.0157 0.8268 0.5941; 0.5114 0.0721 0.5344; 0.5045 0.5705 0.5293; 0.9951 0.3094 0.4707; 0.9883 0.8078 0.4656; 0.4840 0.0532 0.4059; 0.4996 0.5593 0.4025; 0.9861 0.3074 0.3459; 0.0373 0.7918 0.3290; 0.5551 0.0440 0.2838; 0.5672 0.5541 0.2835", "N": "0.7292 0.3032 0.6555; 0.7707 0.5768 0.3444"}}, "notes_on_the_results": {"doubts": ["Any faces with which it leaves its phase are passed over, so its faces needn't be those that it has at other thicknesses.", "The bare film that its change counts from is only metastable, 0.30 J/m² over one that has left the phase, in r²SCAN+rVV10.", "No barrier towards the lower film was calculated, so this one may only rest on a shoulder on the way there."]}, "run_times": ["a crystal's r²SCAN+rVV10 relaxation in VASP, with steps from PET-MAD, 6 runs (12 atoms): 264 to 519 s each on 8 vCPUs (AMD EPYC).", "a search of the faces with the learned potential PET-MAD, 5 runs (48 to 50 atoms): 199 to 522 s each on 16 vCPUs (AMD EPYC, Intel Xeon).", "a film's r²SCAN+rVV10 relaxation in VASP, with steps from PET-MAD, 20 runs (48 to 50 atoms): 359 to 2,192 s each on 16 vCPUs (AMD EPYC, Intel Xeon).", "relaxations with the learned potential PET-MAD, 7 runs (48 to 50 atoms): 39 to 169 s each on 8 vCPUs (AMD EPYC, Intel Xeon).", "a film's single points in VASP, in r²SCAN+rVV10, r²SCAN, PBEsol and the LDA, with Bader's charges by critic2, 2 runs (48 to 50 atoms): 530 to 689 s each on 16 vCPUs (AMD EPYC).", "a film's one-shot HSE06 single point in VASP, after one in r²SCAN+rVV10, 2 runs (48 to 50 atoms): 735 to 748 s each on 16 vCPUs (AMD EPYC).", "a film's HSE06 single point in VASP, after one in r²SCAN+rVV10, 2 runs (48 to 50 atoms): 4,043 to 4,446 s each on 32 vCPUs (AMD EPYC).", "a crystal's single points in VASP, in r²SCAN+rVV10, r²SCAN, PBEsol and the LDA, with Bader's charges by critic2, 2 runs (12 atoms): 172 to 288 s each on 8 vCPUs (AMD EPYC, Intel Xeon).", "a crystal's one-shot HSE06 single point in VASP, after one in r²SCAN+rVV10, 3 runs (12 atoms): 135 to 157 s each on 8 vCPUs (AMD EPYC).", "a crystal's HSE06 single point in VASP, after one in r²SCAN+rVV10, 3 runs (12 atoms): 583 to 984 s each on 32 vCPUs (AMD EPYC).", "a crystal's r²SCAN+rVV10 relaxation in VASP, with steps from PET-MAD, 3 runs (12 to 24 atoms): 415 to 482 s each on 16 vCPUs (AMD EPYC).", "a crystal's single points in VASP, in r²SCAN+rVV10, r²SCAN, PBEsol and the LDA, with Bader's charges by critic2 (12 atoms): 176 s on 16 vCPUs (AMD EPYC).", "a molecule's r²SCAN+rVV10 relaxation in VASP, and its single points in the other functionals, 2 runs (3 to 4 atoms): 344 to 457 s each on 16 vCPUs (AMD EPYC, Intel Xeon)."]}